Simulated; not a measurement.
{"formula": "Sr2PdPuO6", "space_group": "R-3", "property": "effective masses", "method": {"name": "r²SCAN without spin–orbit coupling or phonons, as the bare bands' conductivity masses, averaged over each edge's carriers at 300 K", "program": "The DFT code and BoltzTraP2 26.3.1", "known_error": "We have no test on magnets or on f bands, whose masses depend strongly on the functional."}, "notes": ["A carrier's mass is the harmonic mean over directions.", "The distance to the next band is the least at one k-point, among the states within 0.1 eV of the edge.", "A density-of-states mass is that of one band with both spins which would hold as many carriers.", "The moments are held in their order, which a real crystal may have lost at 300 K. Another order, even of nearly the same energy, can halve or double a heavy mass.", "In reality an actinide's 5f bands are much changed by spin–orbit coupling and by correlation, which are left out, so the figures for any edge that is made of them are only a rough guide.", "Coordinates of k are in the reciprocal axes of the conventional cell.", "The remaining notes are on the crystal's structure and ground state.", "A partly filled 5f shell has several states in r²SCAN, and a calculation can end in one that is up to 0.1 eV per atom above the lowest, with another gap and another ranking of the magnetic orders.", "r²SCAN puts the filled 5f levels of plutonium too high and the empty ones too low, so the real gap may be much wider than r²SCAN's, as it was by 1.5 to 2 eV in our tests of three dioxides.", "The ground state's two gaps alone don't show whether spin–orbit coupling has inverted the bands.", "With spin–orbit coupling a gap in r²SCAN is usually too narrow, unless the bands are inverted, so it needn't be nearer the real one than the gap without.", "r²SCAN can choose the wrong magnetic order, or give one to a crystal that really has none."], "caution": "Some of these results are doubtful; see the notes after them.", "values": {"electron_mass_mₑ": 0.62, "electron_masses_by_direction_mₑ": {"in the ab plane": 0.53, "along c": 0.9}, "electron_density_of_states_mass_mₑ": 2.7, "effective_density_of_conduction_states_at_300_K_per_cm3": 1.1e+20, "conduction_bottom_at": "near k = (0.23, −0.23, 0.43)", "distance_to_the_next_conduction_band_of_its_spin_eV": 0.0, "distance_to_the_conduction_bottom_of_the_other_spin_eV": 0.38, "hole_mass_mₑ": 0.69, "hole_masses_by_direction_mₑ": {"in the ab plane": 0.54, "along c": 1.5}, "hole_density_of_states_mass_mₑ": 0.97, "effective_density_of_valence_states_at_300_K_per_cm3": 2.4e+19, "valence_top_at": "Γ", "distance_to_the_next_valence_band_of_its_spin_eV": 0.16, "distance_to_the_valence_top_of_the_other_spin_eV": 1.34}, "structure": {"cell": {"a": 5.868, "c": 13.949}, "sites": [["Sr", "6c", 0, 0, 0.2446], ["Pd", "3a", 0, 0, 0], ["Pu", "3b", 0, 0, 0.5], ["O", "18f", 0.0152, 0.4376, 0.749]], "relaxed_in": "r²SCAN", "starting_structure": "a calculated one from the Open Quantum Materials Database"}, "ground_state": {"method": "r²SCAN", "program": "dft", "energy_above_hull_meV_per_atom": 78, "magnetic_order": "ferromagnetic", "kind_of_order_is_decided_in_this_method": false}, "notes_on_the_results": {"notes": ["The conduction band comes within 0.02 eV of its bottom at Γ too.", "HSE06 puts the conduction bottom at zone-boundary point k = (0, 0.5, 1), so the electrons' masses may differ from these.", "HSE06 puts the valence top at zone-boundary point k = (0, 0.5, 1), so the holes' masses may differ from these.", "The gap of these bands, 0.47 eV, is well under HSE06's, 2.04, but HSE06 can overstate the gaps of such compounds, so either may be the nearer.", "The real crystal may be a metal, without these band edges.", "The remaining notes are on the crystal's structure and ground state.", "The crystal's relaxation began in space group P-1 with 10 atoms in the primitive cell, and ended within 0.03 Å of the higher symmetry of space group R-3.", "Started from a learned potential's guess instead, DFT relaxes the crystal into another form, with space group C2/m and 14.95 Å³ per atom, which is 31 meV per atom lower, and which the energy above the hull doesn't count.", "The ground state's moments on plutonium are the spins alone, without the orbital moments that spin–orbit coupling brings. The real moments on plutonium, and their order, may be quite different, or they may vanish."]}, "run_times": {"this_property": ["r²SCAN single point with band energies, 6 runs (10 atoms, 320 k-points, spin-polarised): from 36 s (bands at 1 k-point) to 79 s (bands at 320 k-points) on 16 vCPUs, summing to 5.0 min.", "BoltzTraP2, band interpolation and Boltzmann transport (10 atoms, 7 bands, 714 irreducible k-points): 18 s on 4 vCPUs (AMD EPYC).", "Together these used 80 vCPU-minutes."]}}